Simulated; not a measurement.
{"formula": "BaZrPt", "space_group": "P4/nmm", "property": "plasma frequency and Fermi velocity", "method": {"name": "r²SCAN", "program": "The DFT code and BoltzTraP2 26.3.1", "known_error": "In our tests on 28 metals, its plasma frequencies missed the measured ones by 13% in the median and were mostly too high, most of all in the magnets Fe and FeSn, at 1.7 and 2.6 times the measured."}, "notes": ["BoltzTraP2 interpolated the bands from 292 irreducible k-points. The sums over the Fermi surface are at 300 K, without spin–orbit coupling. The plasma frequency is Drude's, unscreened. All electrons are taken to have one mean free path λ, which isn't calculated. Correlations that make electrons heavier are left out."], "structure": {"origin_choice": 2, "cell": {"a": 4.822, "c": 7.442}, "sites": [["Ba", "2c", 0.25, 0.25, 0.3759], ["Zr", "2a", 0.75, 0.25, 0], ["Pt", "2c", 0.25, 0.25, 0.8356]], "relaxed_in": "r²SCAN", "starting_structure": "a calculated one from the Alexandria database"}, "values": {"plasma_frequency_eV": 3.59, "rms_fermi_velocity_1e5_m_per_s": 3.98, "resistivity_times_mean_free_path_1e-16_ohm_m2": 15.8, "lowest_plasma_frequency_eV": 2.86, "highest_plasma_frequency_eV": 3.91, "resistivity_times_mean_free_path_along_best_axis_1e-16_ohm_m2": 13.5, "resistivity_times_mean_free_path_along_worst_axis_1e-16_ohm_m2": 24.2}, "ground_state": {"method": "r²SCAN", "program": "dft", "energy_above_hull_meV_per_atom": 53, "magnetic_order": "none"}, "notes_on_the_results": {"notes": ["The plasma frequency is 3.91 eV in the ab plane and 2.86 along c, with a root mean square of 3.59. On their own k-mesh, these sums have 0.90 states per eV and atom at the Fermi level.", "The resistivity times λ is 13.5 × 10⁻¹⁶ Ω m² in the ab plane and 24.2 along c, with a harmonic mean of 15.8."]}, "run_times": {"this_property": ["r²SCAN single point with band energies, 2 runs (6 atoms, 256 k-points): 13 s (bands at 50 k-points) and 16 s (bands at 126 k-points) on 4 vCPUs (Intel Xeon).", "r²SCAN single point with band energies, 3 runs (6 atoms, 256 k-points): from 9 s (bands at 292 k-points) to 11 s (bands at 320 k-points) on 16 vCPUs (Intel Xeon), summing to 31 s.", "BoltzTraP2, band interpolation and Boltzmann transport, 3 runs (6 atoms, 5 bands): from 2 s (50 irreducible k-points) to 3 s (292 irreducible k-points) on 4 vCPUs (Intel Xeon), summing to 8 s.", "Together these used 11 vCPU-minutes."]}}